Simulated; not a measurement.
{"formula": "Er5Au2Sb", "space_group": "I4/mcm", "property": "surface energy and work function", "of": {"face": "(1 1 0)", "terminations": ["half a plane of Er, with Er2Sb2 at 1.07 Å beneath it as cut", "half a plane of Er, with Au at 0.20 Å beneath it as cut"]}, "method": {"name": "r²SCAN on a slab", "program": "our DFT code", "known_error": "In our r²SCAN tests, work functions were 0.2 eV too low on average and up to 0.7 (37 faces of 16 crystals), and five elements' mean surface energies within 21% of measurement; compounds' are untested."}, "notes": ["The surface stress is rough: in our test on one face of a metal, it went from 0.8 to 1.9 N/m with the mesh and the thickness.", "The cut leaves half of one plane on each side, and a face that ends in a whole plane can have very different values.", "The cut breaks 13.9 Er–Er (3.50 to 3.72 Å), 12.5 Er–Au (2.96 to 3.09 Å) and 8.3 Er–Sb (3.31 Å) bonds per nm², for the two new faces together.", "The slab's two sides differ, so its energy and stress are their means, and any pair of numbers is in the order of the terminations.", "The slab is bare and stoichiometric. A learned potential (PET-OMat) chose its cut and starting positions, from which r²SCAN relaxed it, with its middle held. A reconstruction may have been missed, and no other thickness was tried.", "The values leave out spin–orbit coupling.", "The remaining notes are on the crystal's structure and ground state.", "Er is calculated as trivalent, with its 4f electrons held in the core, so their moment and levels are left out. Its PAW file is pslibrary's, regenerated with an added f projector that was set by agreement with VASP.", "The ground state's values with spin–orbit coupling are our DFT code's without it, plus the changes that VASP finds in r²SCAN, since our DFT code can't add it with our PAW files that hold 4f electrons in the core."], "values": {"mean_surface_energy_J_per_m2": 1.26, "work_function_eV": [3.2, 3.47], "mean_tensile_surface_stress_averaged_over_directions_N_per_m": 0.9, "outer_atoms_move_out_from_slab_middle_A": [{"Er": -0.39}, {"Er": -0.23}]}, "structure": {"cell": {"a": 7.963, "c": 12.822}, "sites": [["Er", "4c", 0, 0, 0], ["Er", "16l", 0.1553, 0.6553, 0.1419], ["Au", "8h", 0.3624, 0.8624, 0], ["Sb", "4a", 0, 0, 0.25]], "relaxed_in": "r²SCAN", "starting_structure": "a calculated one from the Materials Project", "slab": {"atoms": 64, "thickness_A": 11.3, "surface_cell": {"a": 11.26, "b": 12.82, "gamma": 90.0}}}, "ground_state": {"method": "r²SCAN", "program": "our DFT code", "energy_above_hull_meV_per_atom": 10, "magnetic_order_without_4f_moments": "none"}, "notes_on_the_results": {"notes": ["Another cut of this face gives 1.22 J/m², as the mean of its two sides."]}, "run_times": {"this_property": ["The learned potential PET-OMat, first guess at the structure, which DFT may not use (16 atoms): 12 s on 4 vCPUs (AMD EPYC).", "The learned potential PET-OMat, screening and relaxations of candidate slabs, 3 runs (at most 112 atoms): from 61 s (1 face) to 4.9 min (13 faces) on 16 vCPUs (AMD EPYC), summing to 6.9 min.", "Our DFT code, r²SCAN relaxation in a fixed cell, 6 runs (cell with vacuum): from 27 s (32 atoms, 25 k-points, 5 steps) to 5.2 min (64 atoms, 15 k-points, 5 steps) on 16 vCPUs, summing to 14 min.", "Our DFT code, r²SCAN single point, 11 runs: from 29 s (32 atoms, 49 k-points, cell with vacuum) to 5.8 min (64 atoms, 28 k-points, cell with vacuum) on 16 vCPUs, summing to 21 min.", "Together these used 11 vCPU-hours.", "These runs were for 6 cuts of its faces together."]}}